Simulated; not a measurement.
{"material": "amorphous La₀.₉Ti₀.₁O₁.₅₅ on 4H-SiC", "family": "amorphous insulators on GaN and silicon carbide", "design": {"channel": "4H-SiC", "host": "La", "guest": "Ti", "share": 0.1, "nitrogen": 0}, "what": "one periodic stack of amorphous La₀.₉Ti₀.₁O₁.₅₅ and 4H-SiC(0001), with two interfaces", "formula": "La30Ti3C120H24O63Si120", "method": "Quenched from the melt with the learned potential PET-MAD, and partly relaxed in r²SCAN with the channel's inner planes held. The barriers use this stack's line-up, HSE06 edges for the channel, and dielectric-dependent PBE0 edges for the vibrating glass. The channel is two mirrored halves, whose backs are capped with hydrogen and face each other across a gap.", "check_against_measurements": {"summary": "Barriers for holes were compared with 18 photoemission values from three groups, mostly of simple oxides on GaN. A change of insulator within one group's values was 0.63 eV off, against 1.03 eV for predicting no change, but among the metal oxides alone it was hardly better than predicting no change. Barriers for electrons failed the same check (1.6 eV off, no better than no change), and oxynitrides, the interface's own dipole and the other properties are unchecked.", "properties": {"barrier for holes": {"bar": "missed, with an error in a change of 0.63 eV, where 0.5 was allowed and predicting no change gives 1.03", "least_change_taken_as_resolved": "0.65 eV"}}, "failed": {"barrier for electrons": "an error in a change of 1.63 eV, against a bar of 0.50 and 1.60 for predicting no change"}}, "known_limit": "Against 12 measured cases on GaN and SiC, ten of this method's conduction edges were within about 0.8 eV, as often high as low. MgO's was about 3 eV too low, and that of an oxide of Al and Ti 1.5 eV too high. So a change in the barrier for electrons between insulators was no better than predicting none.", "caveats": ["By our own rule, a cell is partly crystallised if its cations' strongest Bragg peak is over half a perfect crystal's. Glassy ones have 0.15 to 0.4 of it, and some lie between.", "The hybrid's gaps of these glasses can miss those of real films by about 2 eV either way. Silica's is 9.9 eV against a measured 8.9 (Afanas'ev and Stesmans, 2000), and MgO's barriers on GaN are 2.3 eV for holes and 0.1 for electrons, against a measured 1.2 and 2.8 (Supardan and colleagues, 2019)."], "quench_ps": 13.8, "partly_crystallised": false, "strongest_bragg_peak_of_the_cations": 0.434, "barriers_ev": {"electrons": 0.183, "holes": 1.799}, "r2scan_gap_at_one_k_point_ev": 1.41, "largest_force_left_ev_angstrom": 0.087, "structure_from_learned_potential": {"lattice_angstrom": [[9.228, 5.328, 0.0], [-9.228, 5.328, 0.0], [0.0, 0.0, 45.732]], "sites_fractional": [["Si", 0.9998, 0.4985, 0.5986], ["Si", 0.1709, 0.8353, 0.6014], ["Si", 0.0013, 0.9988, 0.6012], ["Si", 0.165, 0.3291, 0.6007], ["Si", 0.3312, 0.6642, 0.5995], ["Si", 0.3394, 0.1694, 0.6002], ["Si", 0.5043, 0.4996, 0.6014], ["Si", 0.6624, 0.8341, 0.5994], ["Si", 0.5094, 0.0088, 0.598], ["Si", 0.6711, 0.34, 0.5987], ["Si", 0.8361, 0.6702, 0.5995], ["Si", 0.8362, 0.168, 0.5942], ["C", 0.1665, 0.6673, 0.586], ["C", 0.3367, 0.0014, 0.5861], ["C", 0.1683, 0.1653, 0.5865], ["C", 0.3349, 0.4978, 0.5869], ["C", 0.4977, 0.8342, 0.5852], ["C", 0.5031, 0.3357, 0.5855], ["C", 0.667, 0.6679, 0.5862], ["C", 0.834, 0.9982, 0.5856], ["C", 0.672, 0.1741, 0.5838], ["C", 0.8363, 0.5038, 0.5849], ["C", 0.0043, 0.8353, 0.5862], ["C", 0.0042, 0.3349, 0.5845], ["Si", 0.1666, 0.6673, 0.5446], ["Si", 0.3331, 0.9998, 0.5447], ["Si", 0.167, 0.1662, 0.545], ["Si", 0.3338, 0.4993, 0.545], ["Si", 0.499, 0.8329, 0.5442], ["Si", 0.5003, 0.334, 0.5444], ["Si", 0.6662, 0.6664, 0.5447], ["Si", 0.8337, 0.9994, 0.5441], ["Si", 0.6674, 0.1681, 0.5431], ["Si", 0.8337, 0.501, 0.5441], ["Si", 0.0012, 0.8339, 0.5448], ["Si", 0.001, 0.3336, 0.5436], ["C", 0.1667, 0.5, 0.5305], ["C", 0.3333, 0.8333, 0.5305], ["C", 0.1667, 1.0, 0.5305], ["C", 0.3333, 0.3333, 0.5305], ["C", 0.5, 0.6667, 0.5305], ["C", 0.5, 0.1667, 0.5305], ["C", 0.6667, 0.5, 0.5305], ["C", 0.8333, 0.8333, 0.5305], ["C", 0.6667, 1.0, 0.5305], ["C", 0.8333, 0.3333, 0.5305], ["C", 0.0, 0.6667, 0.5305], ["C", 0.0, 0.1667, 0.5305], ["Si", 0.1667, 0.5, 0.4891], ["Si", 0.3333, 0.8333, 0.4891], ["Si", 0.1667, 1.0, 0.4891], ["Si", 0.3333, 0.3333, 0.4891], ["Si", 0.5, 0.6667, 0.4891], ["Si", 0.5, 0.1667, 0.4891], ["Si", 0.6667, 0.5, 0.4891], ["Si", 0.8333, 0.8333, 0.4891], ["Si", 0.6667, 1.0, 0.4891], ["Si", 0.8333, 0.3333, 0.4891], ["Si", 0.0, 0.6667, 0.4891], ["Si", 0.0, 0.1667, 0.4891], ["C", 0.1667, 0.6667, 0.4753], ["C", 0.3333, 0.0, 0.4753], ["C", 0.1667, 0.1667, 0.4753], ["C", 0.3333, 0.5, 0.4753], ["C", 0.5, 0.8333, 0.4753], ["C", 0.5, 0.3333, 0.4753], ["C", 0.6667, 0.6667, 0.4753], ["C", 0.8333, 0.0, 0.4753], ["C", 0.6667, 0.1667, 0.4753], ["C", 0.8333, 0.5, 0.4753], ["C", 0.0, 0.8333, 0.4753], ["C", 0.0, 0.3333, 0.4753], ["Si", 0.1667, 0.6667, 0.4341], ["Si", 0.3333, 0.0, 0.4341], ["Si", 0.1667, 0.1667, 0.4341], ["Si", 0.3333, 0.5, 0.4341], ["Si", 0.5, 0.8333, 0.4341], ["Si", 0.5, 0.3333, 0.4341], ["Si", 0.6667, 0.6667, 0.4341], ["Si", 0.8333, 0.0, 0.4341], ["Si", 0.6667, 0.1667, 0.4341], ["Si", 0.8333, 0.5, 0.4341], ["Si", 0.0, 0.8333, 0.4341], ["Si", 0.0, 0.3333, 0.4341], ["C", 1.0, 0.5, 0.4204], ["C", 0.1667, 0.8333, 0.4204], ["C", 0.0, 0.0, 0.4204], ["C", 0.1667, 0.3333, 0.4204], ["C", 0.3333, 0.6667, 0.4204], ["C", 0.3333, 0.1667, 0.4204], ["C", 0.5, 0.5, 0.4204], ["C", 0.6667, 0.8333, 0.4204], ["C", 0.5, 1.0, 0.4204], ["C", 0.6667, 0.3333, 0.4204], ["C", 0.8333, 0.6667, 0.4204], ["C", 0.8333, 0.1667, 0.4204], ["Si", 1.0, 0.5, 0.379], ["Si", 0.1667, 0.8333, 0.379], ["Si", 0.0, 0.0, 0.379], ["Si", 0.1667, 0.3333, 0.379], ["Si", 0.3333, 0.6667, 0.379], ["Si", 0.3333, 0.1667, 0.379], ["Si", 0.5, 0.5, 0.379], ["Si", 0.6667, 0.8333, 0.379], ["Si", 0.5, 1.0, 0.379], ["Si", 0.6667, 0.3333, 0.379], ["Si", 0.8333, 0.6667, 0.379], ["Si", 0.8333, 0.1667, 0.379], ["C", 0.1667, 0.6667, 0.3652], ["C", 0.3333, 0.0, 0.3652], ["C", 0.1667, 0.1667, 0.3652], ["C", 0.3333, 0.5, 0.3652], ["C", 0.5, 0.8333, 0.3652], ["C", 0.5, 0.3333, 0.3652], ["C", 0.6667, 0.6667, 0.3652], ["C", 0.8333, 0.0, 0.3652], ["C", 0.6667, 0.1667, 0.3652], ["C", 0.8333, 0.5, 0.3652], ["C", 0.0, 0.8333, 0.3652], ["C", 0.0, 0.3333, 0.3652], ["H", 0.1667, 0.6667, 0.3418], ["H", 0.3333, 0.0, 0.3418], ["H", 0.1667, 0.1667, 0.3418], ["H", 0.3333, 0.5, 0.3418], ["H", 0.5, 0.8333, 0.3418], ["H", 0.5, 0.3333, 0.3418], ["H", 0.6667, 0.6667, 0.3418], ["H", 0.8333, 0.0, 0.3418], ["H", 0.6667, 0.1667, 0.3418], ["H", 0.8333, 0.5, 0.3418], ["H", 0.0, 0.8333, 0.3418], ["H", 0.0, 0.3333, 0.3418], ["Si", 0.0013, 0.4929, 0.0004], ["Si", 0.1618, 0.8265, 0.9995], ["Si", 0.9957, 0.0005, 0.9985], ["Si", 0.1683, 0.3316, 0.9984], ["Si", 0.3292, 0.6641, 0.0008], ["Si", 0.3368, 0.1696, 0.0006], ["Si", 0.5047, 0.5078, 0.0011], ["Si", 0.6609, 0.8339, 0.0009], ["Si", 0.4964, 0.9966, 0.0006], ["Si", 0.6669, 0.3369, 0.9988], ["Si", 0.834, 0.67, 0.9999], ["Si", 0.8259, 0.1653, 0.9999], ["C", 0.164, 0.6633, 0.014], ["C", 0.3299, 0.9975, 0.013], ["C", 0.1657, 0.1647, 0.0128], ["C", 0.3322, 0.4994, 0.0135], ["C", 0.4955, 0.8313, 0.0146], ["C", 0.5018, 0.3372, 0.0137], ["C", 0.6699, 0.6722, 0.0145], ["C", 0.8301, 0.9997, 0.013], ["C", 0.6613, 0.1672, 0.0135], ["C", 0.8349, 0.5012, 0.0128], ["C", 0.9998, 0.8358, 0.0131], ["C", 0.9989, 0.327, 0.0137], ["Si", 0.1661, 0.6661, 0.0552], ["Si", 0.3325, 0.9994, 0.0548], ["Si", 0.1661, 0.1662, 0.0546], ["Si", 0.3326, 0.4996, 0.055], ["Si", 0.4992, 0.8329, 0.0556], ["Si", 0.5006, 0.334, 0.0551], ["Si", 0.6676, 0.6679, 0.0554], ["Si", 0.8332, 0.0, 0.0548], ["Si", 0.6657, 0.1671, 0.0549], ["Si", 0.8335, 0.5001, 0.0546], ["Si", 0.0001, 0.8341, 0.0547], ["Si", 0.0, 0.332, 0.0549], ["C", 0.1667, 0.5, 0.0687], ["C", 0.3333, 0.8333, 0.0687], ["C", 0.1667, 1.0, 0.0687], ["C", 0.3333, 0.3333, 0.0687], ["C", 0.5, 0.6667, 0.0687], ["C", 0.5, 0.1667, 0.0687], ["C", 0.6667, 0.5, 0.0687], ["C", 0.8333, 0.8333, 0.0687], ["C", 0.6667, 1.0, 0.0687], ["C", 0.8333, 0.3333, 0.0687], ["C", 0.0, 0.6667, 0.0687], ["C", 0.0, 0.1667, 0.0687], ["Si", 0.1667, 0.5, 0.1101], ["Si", 0.3333, 0.8333, 0.1101], ["Si", 0.1667, 1.0, 0.1101], ["Si", 0.3333, 0.3333, 0.1101], ["Si", 0.5, 0.6667, 0.1101], ["Si", 0.5, 0.1667, 0.1101], ["Si", 0.6667, 0.5, 0.1101], ["Si", 0.8333, 0.8333, 0.1101], ["Si", 0.6667, 1.0, 0.1101], ["Si", 0.8333, 0.3333, 0.1101], ["Si", 0.0, 0.6667, 0.1101], ["Si", 0.0, 0.1667, 0.1101], ["C", 0.1667, 0.6667, 0.1239], ["C", 0.3333, 0.0, 0.1239], ["C", 0.1667, 0.1667, 0.1239], ["C", 0.3333, 0.5, 0.1239], ["C", 0.5, 0.8333, 0.1239], ["C", 0.5, 0.3333, 0.1239], ["C", 0.6667, 0.6667, 0.1239], ["C", 0.8333, 0.0, 0.1239], ["C", 0.6667, 0.1667, 0.1239], ["C", 0.8333, 0.5, 0.1239], ["C", 0.0, 0.8333, 0.1239], ["C", 0.0, 0.3333, 0.1239], ["Si", 0.1667, 0.6667, 0.1652], ["Si", 0.3333, 0.0, 0.1652], ["Si", 0.1667, 0.1667, 0.1652], ["Si", 0.3333, 0.5, 0.1652], ["Si", 0.5, 0.8333, 0.1652], ["Si", 0.5, 0.3333, 0.1652], ["Si", 0.6667, 0.6667, 0.1652], ["Si", 0.8333, 0.0, 0.1652], ["Si", 0.6667, 0.1667, 0.1652], ["Si", 0.8333, 0.5, 0.1652], ["Si", 0.0, 0.8333, 0.1652], ["Si", 0.0, 0.3333, 0.1652], ["C", 1.0, 0.5, 0.1788], ["C", 0.1667, 0.8333, 0.1788], ["C", 0.0, 0.0, 0.1788], ["C", 0.1667, 0.3333, 0.1788], ["C", 0.3333, 0.6667, 0.1788], ["C", 0.3333, 0.1667, 0.1788], ["C", 0.5, 0.5, 0.1788], ["C", 0.6667, 0.8333, 0.1788], ["C", 0.5, 1.0, 0.1788], ["C", 0.6667, 0.3333, 0.1788], ["C", 0.8333, 0.6667, 0.1788], ["C", 0.8333, 0.1667, 0.1788], ["Si", 1.0, 0.5, 0.2202], ["Si", 0.1667, 0.8333, 0.2202], ["Si", 0.0, 0.0, 0.2202], ["Si", 0.1667, 0.3333, 0.2202], ["Si", 0.3333, 0.6667, 0.2202], ["Si", 0.3333, 0.1667, 0.2202], ["Si", 0.5, 0.5, 0.2202], ["Si", 0.6667, 0.8333, 0.2202], ["Si", 0.5, 1.0, 0.2202], ["Si", 0.6667, 0.3333, 0.2202], ["Si", 0.8333, 0.6667, 0.2202], ["Si", 0.8333, 0.1667, 0.2202], ["C", 0.1667, 0.6667, 0.234], ["C", 0.3333, 0.0, 0.234], ["C", 0.1667, 0.1667, 0.234], ["C", 0.3333, 0.5, 0.234], ["C", 0.5, 0.8333, 0.234], ["C", 0.5, 0.3333, 0.234], ["C", 0.6667, 0.6667, 0.234], ["C", 0.8333, 0.0, 0.234], ["C", 0.6667, 0.1667, 0.234], ["C", 0.8333, 0.5, 0.234], ["C", 0.0, 0.8333, 0.234], ["C", 0.0, 0.3333, 0.234], ["H", 0.1667, 0.6667, 0.2574], ["H", 0.3333, 0.0, 0.2574], ["H", 0.1667, 0.1667, 0.2574], ["H", 0.3333, 0.5, 0.2574], ["H", 0.5, 0.8333, 0.2574], ["H", 0.5, 0.3333, 0.2574], ["H", 0.6667, 0.6667, 0.2574], ["H", 0.8333, 0.0, 0.2574], ["H", 0.6667, 0.1667, 0.2574], ["H", 0.8333, 0.5, 0.2574], ["H", 0.0, 0.8333, 0.2574], ["H", 0.0, 0.3333, 0.2574], ["O", 0.8206, 0.0511, 0.6855], ["O", 0.0763, 0.5798, 0.8939], ["La", 0.1836, 0.0524, 0.6708], ["O", 0.8053, 0.1597, 0.9646], ["O", 0.7137, 0.7233, 0.7955], ["La", 0.8274, 0.2419, 0.6602], ["O", 0.3292, 0.6714, 0.9641], ["O", 0.705, 0.5296, 0.6872], ["O", 0.4807, 0.7838, 0.792], ["La", 0.7392, 0.6048, 0.7519], ["La", 0.2605, 0.5201, 0.8839], ["O", 0.2271, 0.704, 0.7458], ["O", 0.6459, 0.99, 0.7461], ["O", 0.5452, 0.0382, 0.6326], ["O", 0.8366, 0.6795, 0.964], ["O", 0.148, 0.3191, 0.6361], ["La", 0.7452, 0.7817, 0.6719], ["O", 0.2138, 0.5076, 0.7904], ["La", 0.3184, 0.4772, 0.669], ["O", 0.9451, 0.0163, 0.8182], ["O", 0.4971, 0.5418, 0.76], ["O", 0.3526, 0.1749, 0.6355], ["O", 0.1512, 0.8109, 0.9637], ["O", 0.4296, 0.4408, 0.8647], ["Ti", 0.5764, 0.3663, 0.6682], ["O", 0.0528, 0.6672, 0.8366], ["O", 0.6819, 0.5316, 0.9063], ["O", 0.704, 0.4709, 0.842], ["La", 0.4056, 0.3765, 0.9323], ["O", 0.6905, 0.727, 0.8598], ["O", 0.9957, 0.9915, 0.6366], ["O", 0.4354, 0.8989, 0.9088], ["Ti", 0.6272, 0.5378, 0.869], ["O", 0.4985, 0.69, 0.9142], ["La", 0.1773, 0.9934, 0.9361], ["O", 0.0858, 0.9306, 0.8885], ["O", 0.1799, 0.8372, 0.6377], ["O", 0.3221, 0.6571, 0.6351], ["La", 0.4678, 0.5725, 0.8097], ["La", 0.4186, 0.8673, 0.6638], ["O", 0.4874, 0.7163, 0.6878], ["La", 0.7526, 0.7784, 0.928], ["La", 0.2449, 0.7379, 0.7992], ["O", 0.338, 0.9716, 0.7012], ["La", 0.4705, 0.7242, 0.738], ["O", 0.3031, 0.0069, 0.8381], ["O", 0.1399, 0.1001, 0.7281], ["O", 0.9599, 0.4266, 0.6963], ["O", 0.94, 0.2171, 0.7668], ["La", 0.5514, 0.1276, 0.7302], ["O", 0.7303, 0.7834, 0.7278], ["La", 0.9022, 0.538, 0.9337], ["O", 0.9888, 0.4796, 0.6338], ["O", 0.4054, 0.3131, 0.6902], ["O", 0.1875, 0.2774, 0.903], ["Ti", 0.4689, 0.8052, 0.9418], ["O", 0.2599, 0.4529, 0.7209], ["O", 0.627, 0.2396, 0.6853], ["O", 0.3315, 0.2886, 0.8057], ["O", 0.5109, 0.4914, 0.6376], ["O", 0.1795, 0.3276, 0.9627], ["La", 0.9025, 0.4248, 0.8579], ["O", 0.653, 0.0827, 0.8312], ["O", 0.3523, 0.1779, 0.9646], ["La", 0.9116, 0.7857, 0.8225], ["O", 0.68, 0.3489, 0.6343], ["O", 0.8383, 0.6739, 0.635], ["O", 0.5837, 0.3229, 0.7595], ["O", 0.4903, 0.9786, 0.9643], ["O", 0.01, 0.4758, 0.9652], ["La", 0.4816, 0.1784, 0.8064], ["O", 0.8154, 0.312, 0.9046], ["La", 0.8896, 0.0336, 0.7293], ["La", 0.2452, 0.166, 0.865], ["O", 0.6382, 0.8347, 0.9644], ["O", 0.9987, 0.8272, 0.6956], ["O", 0.0767, 0.3634, 0.8511], ["O", 0.7665, 0.9887, 0.9069], ["La", 0.2186, 0.8198, 0.8728], ["O", 0.65, 0.8402, 0.6343], ["O", 0.3659, 0.019, 0.7699], ["O", 0.5234, 0.533, 0.9662], ["La", 0.7186, 0.9789, 0.7948], ["O", 0.9786, 0.7304, 0.7752], ["O", 0.3648, 0.7132, 0.8512], ["La", 0.0942, 0.2639, 0.8067], ["La", 0.9716, 0.6273, 0.6691], ["La", 0.594, 0.161, 0.9279], ["O", 0.3916, 0.1693, 0.9037], ["La", 0.602, 0.8998, 0.8697], ["O", 0.9866, 0.0012, 0.9616], ["La", 0.1537, 0.8838, 0.739], ["La", 0.9657, 0.2073, 0.9294], ["O", 0.6708, 0.3445, 0.9626], ["La", 0.0695, 0.4552, 0.741], ["La", 0.3505, 0.3105, 0.7418]]}, "structure_after_r2scan": {"lattice_angstrom": [[9.228, 5.328, 0.0], [-9.228, 5.328, 0.0], [0.0, 0.0, 45.732]], "sites_fractional": [["Si", 0.9983, 0.4981, 0.5989], ["Si", 0.1693, 0.8337, 0.6014], ["Si", 0.0017, 0.9981, 0.6009], ["Si", 0.1647, 0.3268, 0.6007], ["Si", 0.3295, 0.663, 0.5995], ["Si", 0.3395, 0.1684, 0.6004], ["Si", 0.5026, 0.4984, 0.6012], ["Si", 0.6604, 0.8313, 0.5993], ["Si", 0.5082, 0.0059, 0.598], ["Si", 0.6704, 0.3409, 0.5986], ["Si", 0.8347, 0.6699, 0.5994], ["Si", 0.8351, 0.1656, 0.5891], ["C", 0.1651, 0.6656, 0.586], ["C", 0.3365, 0.0004, 0.5863], ["C", 0.1684, 0.1643, 0.5864], ["C", 0.3332, 0.4967, 0.587], ["C", 0.4968, 0.8326, 0.5852], ["C", 0.5021, 0.3346, 0.5855], ["C", 0.6658, 0.6668, 0.5861], ["C", 0.8331, 0.9969, 0.5856], ["C", 0.6713, 0.1731, 0.584], ["C", 0.8356, 0.5035, 0.585], ["C", 0.0032, 0.8345, 0.5861], ["C", 0.0027, 0.3332, 0.5848], ["Si", 0.1661, 0.6673, 0.5447], ["Si", 0.3328, 0.9992, 0.5449], ["Si", 0.1677, 0.166, 0.545], ["Si", 0.3339, 0.499, 0.5451], ["Si", 0.4982, 0.8321, 0.5443], ["Si", 0.5002, 0.3342, 0.5445], ["Si", 0.6656, 0.6659, 0.5448], ["Si", 0.8335, 0.9984, 0.5434], ["Si", 0.6667, 0.1681, 0.5427], ["Si", 0.8337, 0.5015, 0.5442], ["Si", 0.0015, 0.8337, 0.5449], ["Si", 0.0014, 0.3342, 0.5431], ["C", 0.1667, 0.5, 0.5305], ["C", 0.3333, 0.8333, 0.5305], ["C", 0.1667, 1.0, 0.5305], ["C", 0.3333, 0.3333, 0.5305], ["C", 0.5, 0.6667, 0.5305], ["C", 0.5, 0.1667, 0.5305], ["C", 0.6667, 0.5, 0.5305], ["C", 0.8333, 0.8333, 0.5305], ["C", 0.6667, 1.0, 0.5305], ["C", 0.8333, 0.3333, 0.5305], ["C", 0.0, 0.6667, 0.5305], ["C", 0.0, 0.1667, 0.5305], ["Si", 0.1667, 0.5, 0.4891], ["Si", 0.3333, 0.8333, 0.4891], ["Si", 0.1667, 1.0, 0.4891], ["Si", 0.3333, 0.3333, 0.4891], ["Si", 0.5, 0.6667, 0.4891], ["Si", 0.5, 0.1667, 0.4891], ["Si", 0.6667, 0.5, 0.4891], ["Si", 0.8333, 0.8333, 0.4891], ["Si", 0.6667, 1.0, 0.4891], ["Si", 0.8333, 0.3333, 0.4891], ["Si", 0.0, 0.6667, 0.4891], ["Si", 0.0, 0.1667, 0.4891], ["C", 0.1667, 0.6667, 0.4753], ["C", 0.3333, 0.0, 0.4753], ["C", 0.1667, 0.1667, 0.4753], ["C", 0.3333, 0.5, 0.4753], ["C", 0.5, 0.8333, 0.4753], ["C", 0.5, 0.3333, 0.4753], ["C", 0.6667, 0.6667, 0.4753], ["C", 0.8333, 0.0, 0.4753], ["C", 0.6667, 0.1667, 0.4753], ["C", 0.8333, 0.5, 0.4753], ["C", 0.0, 0.8333, 0.4753], ["C", 0.0, 0.3333, 0.4753], ["Si", 0.1667, 0.6667, 0.4341], ["Si", 0.3333, 0.0, 0.4341], ["Si", 0.1667, 0.1667, 0.4341], ["Si", 0.3333, 0.5, 0.4341], ["Si", 0.5, 0.8333, 0.4341], ["Si", 0.5, 0.3333, 0.4341], ["Si", 0.6667, 0.6667, 0.4341], ["Si", 0.8333, 0.0, 0.4341], ["Si", 0.6667, 0.1667, 0.4341], ["Si", 0.8333, 0.5, 0.4341], ["Si", 0.0, 0.8333, 0.4341], ["Si", 0.0, 0.3333, 0.4341], ["C", 1.0, 0.5, 0.4204], ["C", 0.1667, 0.8333, 0.4204], ["C", 0.0, 0.0, 0.4204], ["C", 0.1667, 0.3333, 0.4204], ["C", 0.3333, 0.6667, 0.4204], ["C", 0.3333, 0.1667, 0.4204], ["C", 0.5, 0.5, 0.4204], ["C", 0.6667, 0.8333, 0.4204], ["C", 0.5, 1.0, 0.4204], ["C", 0.6667, 0.3333, 0.4204], ["C", 0.8333, 0.6667, 0.4204], ["C", 0.8333, 0.1667, 0.4204], ["Si", 1.0, 0.5, 0.379], ["Si", 0.1667, 0.8333, 0.379], ["Si", 0.0, 0.0, 0.379], ["Si", 0.1667, 0.3333, 0.379], ["Si", 0.3333, 0.6667, 0.379], ["Si", 0.3333, 0.1667, 0.379], ["Si", 0.5, 0.5, 0.379], ["Si", 0.6667, 0.8333, 0.379], ["Si", 0.5, 1.0, 0.379], ["Si", 0.6667, 0.3333, 0.379], ["Si", 0.8333, 0.6667, 0.379], ["Si", 0.8333, 0.1667, 0.379], ["C", 0.1667, 0.6667, 0.3652], ["C", 0.3333, 0.0, 0.3652], ["C", 0.1667, 0.1667, 0.3652], ["C", 0.3333, 0.5, 0.3652], ["C", 0.5, 0.8333, 0.3652], ["C", 0.5, 0.3333, 0.3652], ["C", 0.6667, 0.6667, 0.3652], ["C", 0.8333, 0.0, 0.3652], ["C", 0.6667, 0.1667, 0.3652], ["C", 0.8333, 0.5, 0.3652], ["C", 0.0, 0.8333, 0.3652], ["C", 0.0, 0.3333, 0.3652], ["H", 0.1667, 0.6667, 0.3418], ["H", 0.3333, 0.0, 0.3418], ["H", 0.1667, 0.1667, 0.3418], ["H", 0.3333, 0.5, 0.3418], ["H", 0.5, 0.8333, 0.3418], ["H", 0.5, 0.3333, 0.3418], ["H", 0.6667, 0.6667, 0.3418], ["H", 0.8333, 0.0, 0.3418], ["H", 0.6667, 0.1667, 0.3418], ["H", 0.8333, 0.5, 0.3418], ["H", 0.0, 0.8333, 0.3418], ["H", 0.0, 0.3333, 0.3418], ["Si", 0.0013, 0.4922, 0.0005], ["Si", 0.1602, 0.825, 0.9996], ["Si", 0.9971, 0.0008, 0.9985], ["Si", 0.1686, 0.3325, 0.9995], ["Si", 0.3299, 0.6642, 0.0009], ["Si", 0.3359, 0.1698, 0.0012], ["Si", 0.5021, 0.5064, 0.0017], ["Si", 0.6619, 0.8333, 0.0011], ["Si", 0.4965, 0.9964, 0.0005], ["Si", 0.6652, 0.3358, 0.9984], ["Si", 0.8325, 0.6703, 0.9998], ["Si", 0.8267, 0.1652, 0.0002], ["C", 0.164, 0.6628, 0.014], ["C", 0.3295, 0.9968, 0.0129], ["C", 0.1656, 0.1647, 0.0133], ["C", 0.3317, 0.5, 0.0142], ["C", 0.4963, 0.8314, 0.0146], ["C", 0.5016, 0.3368, 0.014], ["C", 0.6687, 0.6709, 0.0147], ["C", 0.8309, 0.9996, 0.0131], ["C", 0.6616, 0.167, 0.0134], ["C", 0.8343, 0.5009, 0.0123], ["C", 0.9991, 0.8352, 0.0132], ["C", 0.9984, 0.3272, 0.0142], ["Si", 0.1662, 0.6659, 0.0552], ["Si", 0.3323, 0.9991, 0.0547], ["Si", 0.1659, 0.1659, 0.0547], ["Si", 0.3325, 0.4998, 0.0552], ["Si", 0.4993, 0.8328, 0.0555], ["Si", 0.5007, 0.3339, 0.0551], ["Si", 0.6675, 0.6678, 0.0554], ["Si", 0.8334, 0.9999, 0.0548], ["Si", 0.6656, 0.1671, 0.0548], ["Si", 0.8333, 0.5, 0.0544], ["Si", 0.9999, 0.8341, 0.0547], ["Si", 0.9998, 0.3319, 0.055], ["C", 0.1667, 0.5, 0.0687], ["C", 0.3333, 0.8333, 0.0687], ["C", 0.1667, 1.0, 0.0687], ["C", 0.3333, 0.3333, 0.0687], ["C", 0.5, 0.6667, 0.0687], ["C", 0.5, 0.1667, 0.0687], ["C", 0.6667, 0.5, 0.0687], ["C", 0.8333, 0.8333, 0.0687], ["C", 0.6667, 1.0, 0.0687], ["C", 0.8333, 0.3333, 0.0687], ["C", 0.0, 0.6667, 0.0687], ["C", 0.0, 0.1667, 0.0687], ["Si", 0.1667, 0.5, 0.1101], ["Si", 0.3333, 0.8333, 0.1101], ["Si", 0.1667, 1.0, 0.1101], ["Si", 0.3333, 0.3333, 0.1101], ["Si", 0.5, 0.6667, 0.1101], ["Si", 0.5, 0.1667, 0.1101], ["Si", 0.6667, 0.5, 0.1101], ["Si", 0.8333, 0.8333, 0.1101], ["Si", 0.6667, 1.0, 0.1101], ["Si", 0.8333, 0.3333, 0.1101], ["Si", 0.0, 0.6667, 0.1101], ["Si", 0.0, 0.1667, 0.1101], ["C", 0.1667, 0.6667, 0.1239], ["C", 0.3333, 0.0, 0.1239], ["C", 0.1667, 0.1667, 0.1239], ["C", 0.3333, 0.5, 0.1239], ["C", 0.5, 0.8333, 0.1239], ["C", 0.5, 0.3333, 0.1239], ["C", 0.6667, 0.6667, 0.1239], ["C", 0.8333, 0.0, 0.1239], ["C", 0.6667, 0.1667, 0.1239], ["C", 0.8333, 0.5, 0.1239], ["C", 0.0, 0.8333, 0.1239], ["C", 0.0, 0.3333, 0.1239], ["Si", 0.1667, 0.6667, 0.1652], ["Si", 0.3333, 0.0, 0.1652], ["Si", 0.1667, 0.1667, 0.1652], ["Si", 0.3333, 0.5, 0.1652], ["Si", 0.5, 0.8333, 0.1652], ["Si", 0.5, 0.3333, 0.1652], ["Si", 0.6667, 0.6667, 0.1652], ["Si", 0.8333, 0.0, 0.1652], ["Si", 0.6667, 0.1667, 0.1652], ["Si", 0.8333, 0.5, 0.1652], ["Si", 0.0, 0.8333, 0.1652], ["Si", 0.0, 0.3333, 0.1652], ["C", 1.0, 0.5, 0.1788], ["C", 0.1667, 0.8333, 0.1788], ["C", 0.0, 0.0, 0.1788], ["C", 0.1667, 0.3333, 0.1788], ["C", 0.3333, 0.6667, 0.1788], ["C", 0.3333, 0.1667, 0.1788], ["C", 0.5, 0.5, 0.1788], ["C", 0.6667, 0.8333, 0.1788], ["C", 0.5, 1.0, 0.1788], ["C", 0.6667, 0.3333, 0.1788], ["C", 0.8333, 0.6667, 0.1788], ["C", 0.8333, 0.1667, 0.1788], ["Si", 1.0, 0.5, 0.2202], ["Si", 0.1667, 0.8333, 0.2202], ["Si", 0.0, 0.0, 0.2202], ["Si", 0.1667, 0.3333, 0.2202], ["Si", 0.3333, 0.6667, 0.2202], ["Si", 0.3333, 0.1667, 0.2202], ["Si", 0.5, 0.5, 0.2202], ["Si", 0.6667, 0.8333, 0.2202], ["Si", 0.5, 1.0, 0.2202], ["Si", 0.6667, 0.3333, 0.2202], ["Si", 0.8333, 0.6667, 0.2202], ["Si", 0.8333, 0.1667, 0.2202], ["C", 0.1667, 0.6667, 0.234], ["C", 0.3333, 0.0, 0.234], ["C", 0.1667, 0.1667, 0.234], ["C", 0.3333, 0.5, 0.234], ["C", 0.5, 0.8333, 0.234], ["C", 0.5, 0.3333, 0.234], ["C", 0.6667, 0.6667, 0.234], ["C", 0.8333, 0.0, 0.234], ["C", 0.6667, 0.1667, 0.234], ["C", 0.8333, 0.5, 0.234], ["C", 0.0, 0.8333, 0.234], ["C", 0.0, 0.3333, 0.234], ["H", 0.1667, 0.6667, 0.2574], ["H", 0.3333, 0.0, 0.2574], ["H", 0.1667, 0.1667, 0.2574], ["H", 0.3333, 0.5, 0.2574], ["H", 0.5, 0.8333, 0.2574], ["H", 0.5, 0.3333, 0.2574], ["H", 0.6667, 0.6667, 0.2574], ["H", 0.8333, 0.0, 0.2574], ["H", 0.6667, 0.1667, 0.2574], ["H", 0.8333, 0.5, 0.2574], ["H", 0.0, 0.8333, 0.2574], ["H", 0.0, 0.3333, 0.2574], ["O", 0.8054, 0.0431, 0.6847], ["O", 0.0947, 0.5954, 0.8952], ["La", 0.1746, 0.0453, 0.6699], ["O", 0.8099, 0.162, 0.9647], ["O", 0.6903, 0.7052, 0.8004], ["La", 0.8122, 0.2332, 0.6603], ["O", 0.3325, 0.6732, 0.9643], ["O", 0.6906, 0.5162, 0.686], ["O", 0.4584, 0.7712, 0.7906], ["La", 0.7202, 0.5953, 0.7567], ["La", 0.2775, 0.5303, 0.8874], ["O", 0.2033, 0.6908, 0.7452], ["O", 0.631, 0.9855, 0.7457], ["O", 0.5495, 0.0373, 0.6325], ["O", 0.8329, 0.682, 0.9638], ["O", 0.1443, 0.314, 0.6359], ["La", 0.7329, 0.7703, 0.6721], ["O", 0.1826, 0.4952, 0.7915], ["La", 0.3128, 0.4743, 0.6683], ["O", 0.9174, 0.0063, 0.8193], ["O", 0.4753, 0.5315, 0.7613], ["O", 0.3549, 0.1759, 0.6359], ["O", 0.1455, 0.8056, 0.9638], ["O", 0.4464, 0.4531, 0.865], ["Ti", 0.5608, 0.3542, 0.6669], ["O", 0.0612, 0.677, 0.8379], ["O", 0.6925, 0.5394, 0.908], ["O", 0.7403, 0.5059, 0.845], ["La", 0.4391, 0.3781, 0.9324], ["O", 0.7195, 0.7494, 0.8667], ["O", 0.993, 0.9917, 0.6362], ["O", 0.4388, 0.8953, 0.9088], ["Ti", 0.644, 0.5544, 0.8708], ["O", 0.5106, 0.6934, 0.9146], ["La", 0.1903, 0.9968, 0.9365], ["O", 0.0853, 0.9306, 0.8903], ["O", 0.1768, 0.8354, 0.6377], ["O", 0.32, 0.6569, 0.6351], ["La", 0.4367, 0.5584, 0.8111], ["La", 0.414, 0.8662, 0.6636], ["O", 0.4799, 0.7118, 0.6877], ["La", 0.7716, 0.8002, 0.9272], ["La", 0.2268, 0.7347, 0.798], ["O", 0.3216, 0.9576, 0.701], ["La", 0.4526, 0.7142, 0.7379], ["O", 0.2871, 0.0044, 0.837], ["O", 0.1265, 0.0912, 0.7272], ["O", 0.9347, 0.4084, 0.6967], ["O", 0.9321, 0.2057, 0.7668], ["La", 0.5336, 0.1195, 0.7297], ["O", 0.7192, 0.776, 0.7309], ["La", 0.9129, 0.5509, 0.9344], ["O", 0.9854, 0.474, 0.634], ["O", 0.3913, 0.3047, 0.6898], ["O", 0.2102, 0.2851, 0.9059], ["Ti", 0.4756, 0.8047, 0.9422], ["O", 0.2462, 0.447, 0.72], ["O", 0.6075, 0.2227, 0.6839], ["O", 0.3134, 0.2818, 0.8085], ["O", 0.5061, 0.4888, 0.6374], ["O", 0.1786, 0.3312, 0.9641], ["La", 0.9252, 0.4417, 0.8595], ["O", 0.6295, 0.0706, 0.8287], ["O", 0.351, 0.1805, 0.9653], ["La", 0.9063, 0.7829, 0.8251], ["O", 0.6784, 0.3475, 0.6342], ["O", 0.8336, 0.6725, 0.6348], ["O", 0.5684, 0.3149, 0.7598], ["O", 0.4915, 0.9785, 0.9643], ["O", 0.009, 0.4723, 0.9652], ["La", 0.4649, 0.1642, 0.8058], ["O", 0.8358, 0.3296, 0.9057], ["La", 0.8749, 0.0267, 0.7288], ["La", 0.249, 0.1743, 0.8666], ["O", 0.6436, 0.8352, 0.9647], ["O", 0.9837, 0.8182, 0.6943], ["O", 0.0924, 0.3614, 0.8544], ["O", 0.7565, 0.0054, 0.9091], ["La", 0.2327, 0.8328, 0.8735], ["O", 0.6498, 0.8378, 0.6342], ["O", 0.3446, 0.0084, 0.7689], ["O", 0.5155, 0.5308, 0.967], ["La", 0.6982, 0.9622, 0.7942], ["O", 0.9654, 0.7288, 0.7768], ["O", 0.3746, 0.7117, 0.8524], ["La", 0.0757, 0.25, 0.8085], ["La", 0.9544, 0.6141, 0.669], ["La", 0.6172, 0.1553, 0.9276], ["O", 0.4023, 0.1619, 0.9024], ["La", 0.6095, 0.9026, 0.8696], ["O", 0.9927, 0.0037, 0.9616], ["La", 0.1324, 0.8714, 0.7379], ["La", 0.9873, 0.2309, 0.9318], ["O", 0.6651, 0.3408, 0.962], ["La", 0.0525, 0.4415, 0.7415], ["La", 0.3349, 0.3034, 0.7407]]}, "definitions": "The barrier for holes is the channel's valence edge less the insulator's, and that for electrons is the insulator's conduction edge less the channel's. By our own rule, the glass's valence edge passes over one filled level for every 20 anions, which in oxides usually puts it 0.2 to 0.7 eV under the highest, and with nitrogen can put it further. Its conduction edge passes over up to as many empty levels that are spread over fewer than ten atoms.", "run_times": ["r²SCAN and HSE06 on the channel's crystal (8 atoms): 8 s on 16 vCPUs (Intel Xeon).", "melt, quench and vibrations of the glass with PET-MAD, 6 runs (92 atoms): 1,781 to 1,910 s each on 4 vCPUs (AMD EPYC).", "r²SCAN relaxation of the glass in the DFT code, 6 runs (92 atoms): 167 to 620 s each on 16 vCPUs (AMD EPYC).", "levels of the glass in the DFT code, once with HSE06 and twice with dielectric-dependent PBE0, 6 runs (92 atoms): 241 to 458 s each on 16 vCPUs (AMD EPYC, Intel Xeon).", "melt and quench of the insulator on the channel with PET-MAD, 10 runs (264 atoms): 790 to 2,253 s each on 16 vCPUs (AMD EPYC, Intel Xeon).", "r²SCAN relaxation of the stack in the DFT code, 10 runs (360 atoms): 262 to 537 s each on 16 vCPUs (Intel Xeon)."]}